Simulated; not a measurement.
{"material": "A monolayer of Ga₂S₃, of α-In₂Se₃'s type, at −4% biaxial strain", "series": ["A monolayer of Ga₂S₃: the biaxial strain changes"], "method": "Plane-wave PAW DFT in VASP, with static nuclei and a dipole correction, for a free-standing layer. It's relaxed in r²SCAN+rVV10 at 600 eV and 9×9 k-points, and everything is relaxed again in each of r²SCAN, PBEsol and LDA. The strain is from each method's own relaxed lattice (positive is tensile), and is held. No larger cell was tried, so an antipolar or other form could lie lower. HSE06 gives single points on the r²SCAN+rVV10 structures, at 350 eV and 9×9 k-points. Levels are generalised Kohn–Sham ones, on the mesh and the lines of symmetry, or for HSE06 on its mesh and at the main method's edges and valleys. Spin–orbit coupling is left out unless it's named, and starts with spin were tried in r²SCAN+rVV10. The layer's type of structure is assumed, and it may never have been made in that form. The polar form is tested by shaking it and relaxing it again without symmetry, in one cell. A reversal is the same in every cell, on the polar form's lattice. Its path is a climbing-image elastic band without symmetry, by way of the lowest of several forms that lie midway between the polarities. Any other of those that lies under that band's top gets a band too, and the lowest top, to within 1%, is the barrier. It's tested for a lower way beside it, by its curvatures or, if it's a midway form, by a shake. HSE06's barrier is the summit of a curve through its energies and slopes at every point of r²SCAN+rVV10's path, or of r²SCAN's on that method's lattice, whichever is lower, and not its own saddle's. Real layers switch by nuclei and moving walls, so the barrier gives no coercive field or Curie temperature. The FFT grids are set by hand, so that compared runs share them, and VASP warns wherever one is under its accurate size.", "definitions": "The cell is hexagonal, with 5 atoms. In the polar form the planes are stacked as AbBcA from the bottom, so that the lower metal is fourfold and the upper one sixfold, and reversal swaps those. The polar shift is the middle anion's height over the metals' mean. A metal counts as sixfold if its second distance to that anion is under 1.38 times its first, unless both metals' are over 1.3 times and they have slid over 0.3 of the lattice constant from the stacking AbCaB. The potential's step is the electrostatic potential in the vacuum above less that below, and so is positive where the dipole points up. An electron's vacuum level is that much higher below than above. The polarisation is the dipole per area, which is ε₀ times the step. The barrier is the top of the path over the polar form, with that form's lattice held.", "known_errors": ["Against measurements, r²SCAN+rVV10's mean absolute error, as a share of their mean, is 0.4% for lattice constants (16 values; 8% in changes between like cases, with 15 of 16 the right way; mark met); 21% for polar displacements in the types of NbOI₂ and CuInP₂S₆ (8 values, mostly too low; 33% in changes between like cases, with 5 of 5 the right way; mark missed); 5% for the metals' pairing in NbOI₂'s type (3 values, mostly too high; 16% in changes between like cases, with 3 of 3 the right way; mark met); and it's right on whether one cell is polar, antipolar or centred for 17 of 17 compounds (mark met). The marks are our own, and were set beforehand. Nearly all those measurements are of bulk crystals, and some at room temperature. They don't include the lattices of SnS, SnSe, GeS or GeSe, on which the methods differ far more.", "Polarisations and barriers weren't checked against measurements. In an early sample of these monolayers, r²SCAN+rVV10's barriers differ from the RPA's by 4.6% (4 cases, mostly above, and 8% at worst). A barrier depends steeply on the lattice. Repeats with other shakes and four times the search found no lower form, and moved the relaxed barriers by up to 0.2 meV a cell in SnS, GeSe and In₂Se₃, and 2.5 meV (0.9%) in CuInP₂S₆.", "In an early sample, Quantum ESPRESSO differs from VASP by 0.1% (2 cases, mostly below, and 0.8% at worst) in the polarisation, and 3.0% (2 cases, and 47% at worst) in the barrier. Each such percentage is the sum of the differences' sizes over the sum of the values'. A later case can differ by more than the sample's worst.", "Band edges and gaps weren't checked against measurements. These methods' gaps, HSE06's included, are usually under a free layer's quasiparticle gap."], "verdict": {"r²SCAN+rVV10": "The polar form is a local minimum.", "r²SCAN": "The polar form is a local minimum.", "PBEsol": "The polar form is a local minimum.", "LDA": "The polar form is a local minimum.", "methods_agree_on_whether_it_has_a_stable_polar_form": "yes"}, "form_relaxed_from_a_polar_start": {"r²SCAN+rVV10": {"lattice_A": [3.449], "thickness_A": 6.05, "polar_shift_A": 0.308}, "r²SCAN": {"lattice_A": [3.464], "thickness_A": 6.04, "polar_shift_A": 0.308}, "PBEsol": {"lattice_A": [3.443], "thickness_A": 6.06, "polar_shift_A": 0.318}, "LDA": {"lattice_A": [3.412], "thickness_A": 6.03, "polar_shift_A": 0.318}, "r²SCAN+rVV10_bonds_A": ["Ga: 1 S at 2.18, 3 S at 2.28", "Ga: 3 S at 2.32, 3 S at 2.53"], "tension_along_x_and_y_N_per_m": {"r²SCAN+rVV10": [-7.71, -7.71], "r²SCAN": [-7.57, -7.57], "PBEsol": [-7.05, -7.05], "LDA": [-7.41, -7.41]}, "polarisation_pC_per_m": {"r²SCAN+rVV10": -14.99, "r²SCAN": -14.88, "PBEsol": -13.75, "LDA": -14.0, "HSE06": -15.64}, "potential's_step_V": {"r²SCAN+rVV10": -1.693, "r²SCAN": -1.68, "PBEsol": -1.553, "LDA": -1.581, "HSE06": -1.767}, "gap_eV": {"r²SCAN+rVV10": 1.966, "r²SCAN": 2.007, "PBEsol": 1.541, "PBEsol with spin–orbit coupling": 1.54, "LDA": 1.457, "HSE06": 2.532}, "valence_and_conduction_edges_against_the_vacuum_above_eV": {"r²SCAN+rVV10": [-6.822, -4.856], "r²SCAN": [-6.837, -4.83], "PBEsol": [-6.438, -4.897], "PBEsol with spin–orbit coupling": [-6.437, -4.897], "LDA": [-6.559, -5.102], "HSE06": [-7.171, -4.639]}, "their_places": {"r²SCAN+rVV10": ["0.22 of the way from Γ to M", "M"], "PBEsol with spin–orbit coupling": ["0.22 of the way from Γ to M", "M"], "HSE06": ["0.22 of the way from Γ to M", "M"]}}, "other_forms'_energies_on_that_lattice_meV_per_cell": {"with sixfold metals and the middle anion centred (AbCaB)": {"r²SCAN+rVV10": 253.13, "r²SCAN": 301.43, "PBEsol": 165.62, "LDA": 152.52, "HSE06": 293.04}, "with sixfold metals and the middle anion off-centre": {"r²SCAN+rVV10": 111.34, "r²SCAN": 138.89, "PBEsol": 51.9, "LDA": 45.36}, "polar, but stacked as AbBaC": {"r²SCAN+rVV10": 11.73, "r²SCAN": 10.89, "PBEsol": 14.98, "LDA": 17.17}, "with both metals fourfold": {"r²SCAN": 142.15}}, "reversal_with_the_lattice_held": {"barrier_meV_per_cell": {"r²SCAN+rVV10": 111.34, "r²SCAN": 142.15, "PBEsol": 57.51, "LDA": 56.76, "HSE06": 123.04}, "HSE06's_summit_on_each_method's_path_meV_per_cell": {"r²SCAN+rVV10": 123.04, "r²SCAN": 126.22}, "methods_agree_that_the_top_is_above_the_polar_form": "yes", "route": {"r²SCAN+rVV10": "By the form with sixfold metals and the middle anion off-centre, which is its top to within 0.5 meV.", "r²SCAN": "By the form with both metals fourfold, which is its top to within 0.5 meV. Another band has its top at 142.7 meV.", "PBEsol": "By the form with sixfold metals and the middle anion off-centre, with a top on each side of that.", "LDA": "By the form with sixfold metals and the middle anion off-centre, with a top on each side of that."}, "r²SCAN+rVV10_path": {"note": "The second half is the first one's image.", "distance_over_all_atoms_A": [0.0, 0.29, 0.59, 0.9, 1.22, 1.55, 1.85, 2.17], "energy_meV_per_cell": [0.0, 6.8, 24.4, 48.2, 72.4, 91.0, 106.8, 111.3], "HSE06_energy_meV_per_cell": [0.0, 6.3, 23.2, 46.9, 72.0, 93.2, 110.6, 123.0], "polar_shift_A": [0.31, 0.3, 0.28, 0.24, 0.19, 0.13, 0.06, 0.0], "potential's_step_V": [-1.69, -1.66, -1.58, -1.43, -1.22, -0.87, -0.52, 0.0], "bonds_at_the_top_A": ["Ga: 1 S at 2.27, 1 S at 2.30, 2 S at 2.34, 1 S at 2.73, 1 S at 3.01"], "largest_force_left_at_the_top_eV_per_A": 0.003}}, "r²SCAN+rVV10_structure_relaxed_from_a_polar_start": {"cell_A": [[2.9871, -1.7246, 0.0], [2.9871, 1.7246, 0.0], [0.0, 0.0, 20.0]], "fractional_positions": {"S": "0.0000 0.0000 0.3487; 0.3333 0.3333 0.5135; 0.0000 0.0000 0.6511", "Ga": "0.3333 0.3333 0.4044; 0.6667 0.6667 0.5919"}}, "run_times": ["r²SCAN+rVV10 relaxation in VASP, 5 runs (5 atoms): 197 to 528 s each on 8 vCPUs (AMD EPYC, Intel Xeon).", "r²SCAN+rVV10 single point and bands in VASP (5 atoms): 186 s on 16 vCPUs (AMD EPYC).", "r²SCAN+rVV10 relaxation in VASP, 5 runs (5 atoms): 604 to 1,730 s each on 16 vCPUs (AMD EPYC, Intel Xeon).", "r²SCAN+rVV10 elastic band in VASP (5 atoms): 1,714 s on 32 vCPUs (AMD EPYC).", "r²SCAN relaxation in VASP, 5 runs (5 atoms): 75 to 377 s each on 8 vCPUs (AMD EPYC, Intel Xeon).", "r²SCAN single point and bands in VASP (5 atoms): 136 s on 16 vCPUs (AMD EPYC).", "r²SCAN relaxation in VASP, 6 runs (5 atoms): 572 to 1,486 s each on 16 vCPUs (AMD EPYC, Intel Xeon).", "r²SCAN elastic band in VASP, 3 runs (5 atoms): 759 to 1,942 s each on 32 vCPUs (AMD EPYC).", "PBEsol relaxation in VASP, 10 runs (5 atoms): 54 to 1,171 s each on 8 vCPUs (AMD EPYC, Intel Xeon).", "PBEsol single point and bands in VASP (5 atoms): 78 s on 8 vCPUs (Intel Xeon).", "PBEsol single point and bands with spin–orbit coupling in VASP (5 atoms): 241 s on 16 vCPUs (AMD EPYC).", "PBEsol elastic band in VASP (5 atoms): 973 s on 32 vCPUs (AMD EPYC).", "LDA relaxation in VASP, 10 runs (5 atoms): 37 to 560 s each on 8 vCPUs (AMD EPYC, Intel Xeon).", "LDA single point and bands in VASP (5 atoms): 80 s on 8 vCPUs (AMD EPYC).", "LDA elastic band in VASP (5 atoms): 953 s on 32 vCPUs (AMD EPYC).", "HSE06 single point in VASP, 18 runs (5 atoms): 322 to 2,573 s each on 32 vCPUs (AMD EPYC, Intel Xeon).", "r²SCAN+rVV10 single points with spin in VASP (5 atoms): 614 s on 16 vCPUs (AMD EPYC).", "r²SCAN+rVV10 single points with spin in VASP (5 atoms): 464 s on 8 vCPUs (AMD EPYC)."]}